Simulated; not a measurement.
{"title": "Re dissolved in Ni₃Si", "series": ["Guests in Ni₃Si, between the sites", "Guests in Ni₃Si, on the Ni site", "Guests in Ni₃Si, on the Si site", "Re in silicides, between the sites", "Re in silicides, on a metal's site", "Re in silicides, on a non-metal's site"], "method": "Plane-wave PAW DFT in our DFT code, in a neutral periodic cell of the ideal crystal, of fixed size, at 0 K, with no zero-point energy or spin–orbit coupling. The learned potential PET-MAD-S 1.6 proposed starting structures, and gives none of the values. r²SCAN relaxed them with quicker settings: a 2×2×2 k-mesh, a smearing of 0.2 eV, coarser grids, larger cores for a host's late metals, and plane waves that fade out around 390 eV. r²SCAN's energies are single points at those structures, on a 7×7×7 mesh (interpolated from a coarser one) with that cutoff at 510 eV and a search for lower electronic and magnetic states, and are extrapolated from a smearing of 0.1 eV to none. PBEsol, RPBE and optB86b-vdW gave single points on the coarse mesh, with spin only where r²SCAN has moments and with those structures stretched to each one's own lattice, and take r²SCAN's correction for the mesh.", "definitions": "A solution energy is that of putting one guest atom in the crystal, and is positive where that costs energy. The guest comes from hexagonal close-packed Re. A removed host atom goes to a reservoir at either of two limits. Each is where the host meets that pure element (face-centred cubic Ni; diamond-cubic Si) or, if that comes first, where the other element's vacancies cost nothing. Each method has its own limits, which are named as in r²SCAN. These are outer bounds, which ignore antisites, the host's other compounds and any that the guest would form. A relaxation volume is by how much the defect would swell a free crystal, from the cell's pressure. The strain energy is roughly what that swelling would take off the solution energy, and hasn't been taken off. A route's highest saddle includes the making of any vacancy, and so is its activation energy in equilibrium, along its easiest direction. Routes and sites that aren't listed aren't compared, and may be lower.", "known_errors": "These solution energies haven't been checked against measurements. Interstitials' barriers in compounds haven't been checked against measurements. In compounds, activation energies were on average 51% off the measured ones, and 9 of 10 were too high. That misses our mark for the values. In tests, a final mesh 1.6 times as dense moved 9 solution energies by 0.03 eV on average (0.9% of their size, and 0.06 eV at most). Cells of twice the size moved 15 solution energies by 0.05 eV on average (1.4% of their size, and 0.19 eV at most). VASP in our DFT code's place moved 9 solution energies by 0.01 eV on average (0.3% of their size, and 0.03 eV at most).", "host": {"name": "Ni₃Si", "structure": "Cu₃Au type", "space_group": "Pm-3m (221)", "r²SCAN lattice constants, Å": [3.464, 3.464, 3.464], "r²SCAN bulk modulus, GPa": 240, "supercell": "108 sites, at least 10.39 Å from their images", "formation energy, eV per atom": {"r²SCAN": -0.43, "PBEsol": -0.53, "RPBE": -0.43, "optB86b-vdW": -0.45}, "r²SCAN mean Bader charges, e": {"Ni": -0.16, "Si": 0.47}, "r²SCAN chemical potentials, in eV from the pure elements'": {"Ni-rich": {"Ni": 0.0, "Si": -1.74}, "Si-rich": {"Ni": -0.58, "Si": 0.0}}}, "sites": {"on the Ni site": {"solution energy, eV": {"against pure Ni": {"r²SCAN": 1.62, "PBEsol": 1.71, "RPBE": 1.5, "optB86b-vdW": 1.62}, "Ni-rich": {"r²SCAN": 1.62, "PBEsol": 1.71, "RPBE": 1.5, "optB86b-vdW": 1.62}, "Si-rich": {"r²SCAN": 1.05, "PBEsol": 1.0, "RPBE": 0.93, "optB86b-vdW": 1.02}}, "agreement": "r²SCAN, PBEsol, RPBE and optB86b-vdW put its value against pure Ni from 1.50 to 1.71 eV, a spread of 13% of r²SCAN's value.", "in r²SCAN": {"guest's nearest atoms' distances, Å": {"Ni": [2.51, 2.51, 2.51, 2.51, 2.51, 2.51, 2.51, 2.51], "Si": [2.52, 2.52, 2.52, 2.52]}, "guest's Bader charge, e": -0.19, "guest's Bader volume, Å³": 14.8, "guest's moment, μB": 0.43, "relaxation volume, Å³": 6.7, "those distances in the perfect crystal, Å": {"Si": [2.45, 2.45, 2.45, 2.45], "Ni": [2.45, 2.45, 2.45, 2.45, 2.45, 2.45, 2.45, 2.45]}, "guest's distance from the site, Å": 0.0, "largest move of a host atom, Å": 0.07, "strain energy of the fixed cell, eV": 0.03, "atoms around the guest (x y z from it, Å)": "Ni 0.00 1.76 1.79; Ni 0.00 -1.75 1.79; Ni 0.00 1.76 -1.79; Ni -1.76 0.00 -1.79; Ni -1.76 0.00 1.79; Ni 1.76 0.00 -1.79; Ni 0.00 -1.76 -1.79; Ni 1.76 0.00 1.79; Si -1.78 -1.78 0.00; Si 1.78 -1.78 0.00; Si -1.78 1.78 0.00; Si 1.78 1.78 0.00; Ni 0.00 -3.43 0.00; Ni -3.43 0.00 0.00; Ni 3.44 0.00 0.00; Ni 0.00 3.44 0.00; Ni 0.00 0.00 -3.49; Ni 0.00 0.00 3.49"}}, "on the Si site": {"solution energy, eV": {"against pure Si": {"r²SCAN": 2.38, "PBEsol": 2.46, "RPBE": 2.2, "optB86b-vdW": 2.19}, "Ni-rich": {"r²SCAN": 0.64, "PBEsol": 0.34, "RPBE": 0.5, "optB86b-vdW": 0.38}, "Si-rich": {"r²SCAN": 2.38, "PBEsol": 2.46, "RPBE": 2.2, "optB86b-vdW": 2.19}}, "agreement": "r²SCAN, PBEsol, RPBE and optB86b-vdW put its value against pure Si from 2.19 to 2.46 eV, a spread of 11% of r²SCAN's value.", "in r²SCAN": {"guest's nearest atoms' distances, Å": {"Ni": [2.46, 2.46, 2.46, 2.46, 2.46, 2.46, 2.46, 2.46, 2.46, 2.46, 2.46, 2.46]}, "guest's Bader charge, e": 0.35, "guest's Bader volume, Å³": 13.5, "guest's moment, μB": 0.0, "relaxation volume, Å³": 4.6, "those distances in the perfect crystal, Å": {"Ni": [2.45, 2.45, 2.45, 2.45, 2.45, 2.45, 2.45, 2.45, 2.45, 2.45, 2.45, 2.45]}, "guest's distance from the site, Å": 0.0, "largest move of a host atom, Å": 0.02, "strain energy of the fixed cell, eV": 0.01, "atoms around the guest (x y z from it, Å)": "Ni 0.00 1.74 1.74; Ni -1.74 1.74 0.00; Ni 0.00 1.74 -1.74; Ni -1.74 -1.74 0.00; Ni 1.74 -1.74 0.00; Ni -1.74 0.00 1.74; Ni 1.74 0.00 -1.74; Ni -1.74 0.00 -1.74; Ni 0.00 -1.74 -1.74; Ni 1.74 1.74 0.00; Ni 1.74 0.00 1.74; Ni 0.00 -1.74 1.74; Si -3.48 0.00 0.00; Si 0.00 0.00 3.48; Si 0.00 3.48 0.00; Si 3.48 0.00 0.00; Si 0.00 -3.48 0.00; Si 0.00 0.00 -3.48"}}, "added, as an interstitial": {"solution energy, eV": {"r²SCAN": 5.12, "PBEsol": 5.12, "RPBE": 4.49, "optB86b-vdW": 4.73}, "agreement": "r²SCAN, PBEsol, RPBE and optB86b-vdW put it from 4.49 to 5.12 eV, a spread of 12% of r²SCAN's value.", "in r²SCAN": {"form": "The guest is on a site of Ni, 0.13 Å from its centre. Empty or shared site: Ni (2.3 Å from the guest). An atom of Ni (2.6 Å from the guest) lies off the sites, 2.06 Å from an atom of Ni. An atom of Ni (2.6 Å from the guest) lies off the sites, 2.06 Å from an atom of Ni.", "guest's nearest atoms' distances, Å": {"Ni": [2.52, 2.53, 2.53, 2.55, 2.56, 2.57, 2.57, 2.57, 2.57], "Si": [2.57, 2.57, 2.58, 2.58]}, "guest's Bader charge, e": 0.06, "guest's Bader volume, Å³": 14.6, "guest's moment, μB": 0.55, "relaxation volume, Å³": 24.4, "atoms around the guest (x y z from it, Å)": "Ni 0.00 1.66 1.89; Ni -1.87 1.67 0.36; Ni 1.87 1.66 0.36; Ni 0.00 -1.92 -1.68; Ni -1.75 -1.88 0.08; Si -1.88 -0.35 -1.71; Ni 1.75 -1.88 0.08; Si 1.88 -0.35 -1.71; Ni 1.03 1.63 -1.69; Ni -1.03 1.63 -1.69; Ni 0.00 -1.83 1.80; Si -1.77 -0.13 1.86; Si 1.77 -0.13 1.86; Ni 0.00 3.29 0.00; Ni 0.00 -0.06 -3.31; Ni -3.48 -0.13 0.09; Ni 3.48 -0.13 0.09", "strain energy of the fixed cell, eV": 0.4}}}, "compared": {"Ni-rich": {"lowest of these sites": {"r²SCAN": "Si site", "PBEsol": "Si site", "RPBE": "Si site", "optB86b-vdW": "Si site"}, "each route's highest saddle over the guest on its lowest site, eV": {"as an interstitial": {"r²SCAN": 5.81, "PBEsol": 6.07, "RPBE": 5.02, "optB86b-vdW": 5.46}, "by Ni vacancies": {"r²SCAN": 3.56, "PBEsol": 4.06, "RPBE": 3.31, "optB86b-vdW": 3.68}}, "lowest of these routes": {"r²SCAN": "by Ni vacancies", "PBEsol": "by Ni vacancies", "RPBE": "by Ni vacancies", "optB86b-vdW": "by Ni vacancies"}}, "Si-rich": {"lowest of these sites": {"r²SCAN": "Ni site", "PBEsol": "Ni site", "RPBE": "Ni site", "optB86b-vdW": "Ni site"}, "each route's highest saddle over the guest on its lowest site, eV": {"as an interstitial": {"r²SCAN": 5.4, "PBEsol": 5.4, "RPBE": 4.59, "optB86b-vdW": 4.83}, "by Ni vacancies": {"r²SCAN": 2.0, "PBEsol": 1.98, "RPBE": 1.74, "optB86b-vdW": 1.85}}, "lowest of these routes": {"r²SCAN": "by Ni vacancies", "PBEsol": "by Ni vacancies", "RPBE": "by Ni vacancies", "optB86b-vdW": "by Ni vacancies"}}}, "run_times": ["r²SCAN relaxation of the perfect supercell, in our DFT code (108 atoms): 38 s on 16 vCPUs (AMD EPYC).", "r²SCAN single points at the full cutoff, on the fine mesh with a search for lower electronic states, and on the coarse mesh, in our DFT code, 7 runs (108 to 109 atoms): 38 to 80 s each on one H100.", "single points in PBEsol, RPBE, optB86b-vdW, in our DFT code, 4 runs (108 to 109 atoms): 11 to 61 s each on one H100.", "relaxations of a reference crystal or molecule in each functional, in our DFT code, 8 runs (1 to 8 atoms): 6 to 20 s each on 8 vCPUs (AMD EPYC).", "a search for single sites' forms with the learned potential PET-MAD-S 1.6, which only proposes structures, 2 runs (108 atoms): 77 to 92 s each on 4 vCPUs (AMD EPYC).", "r²SCAN relaxations of one site, in our DFT code, 2 runs (108 atoms): 138 to 187 s each on 8 vCPUs (AMD EPYC 9755).", "a search for forms and paths with the learned potential PET-MAD-S 1.6, which only proposes structures (109 atoms): 3,328 s on 8 vCPUs (Intel Xeon).", "a stretch of the search for the lowest path, which is many r²SCAN relaxations and elastic bands, in our DFT code (109 atoms): 1,204 s on one H100."]}